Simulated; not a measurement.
{"property": "adsorption energy", "adsorbate": "iPrOH", "adsorbate_name": "isopropanol", "adsorbate_formula": "C3H8O", "surface": "bare Pd(111)", "series": ["Adsorption of water and the alcohols, ROH, on bare Pd(111), changing the group R", "Adsorption of iPrOH on the close-packed faces of bare metals, changing the metal"], "definition": "The energy of the slab with one adsorbate, less those of the relaxed clean slab and the free adsorbate, so that a negative one means binding. It has no zero-point, thermal or spin–orbit term.", "method": "Plane-wave PAW DFT, with a dipole correction and Gaussian smearing of 0.2 eV, extrapolated to none. r²SCAN+rVV10 relaxed the slabs at a cutoff of 570 eV with a shifted 2×2 mesh, and their energies are single points with a shifted 3×3 mesh. rev-vdW-DF2 and vdW-DF2 each relaxed the lowest structure and its references again, with no search of its own (so a looser form may be lower in it) and with the slab scaled to its own lattice, at 510 eV (570 for vdW-DF2). The free adsorbate is in a box, at Γ with 0.01 eV of smearing, relaxed from a conformer that the learned potential OrbMol chose. The DFT code's cutoffs are the middle of a smooth edge, and its single points have its search for lower electronic states. The slab's runs have no spin, though r²SCAN+rVV10 would lower the clean one's free energy at this smearing by 0.43 eV by making it magnetic, which is probably an artefact.", "slab": "The slab was cut from the bulk crystal, with 4 atomic layers. The lowest 2 are held at the bulk's places. Its cell has 64 Pd, and one adsorbate on one side, which is 0.95 per nm².", "search": "The learned potential PET-MAD with D3 and another learned potential proposed poses from 240 starts and 48 further moves. DFT took a few steps in 10 trials, and went on to relax 5. The search was for the whole molecule, and didn't look for its reactions, whose products may lie much lower. Starts were put in contact, so a barrier may lie between the gas and a structure here.", "known_errors": "Against 16 measured energies of NH₃ and small organic molecules on Cu, Ag, Au and Pt, r²SCAN+rVV10 failed our check. It missed them by 0.22 eV on average (31% of their mean), always binding too strongly, and changes between like cases by 0.22 eV (42%). The other methods' errors in the energies were 11% in rev-vdW-DF2, 34% in vdW-DF2 and 55% in RPBE (4 cases). Against the RPA on its own structures, on Cu, Ru, Mo and TiN, r²SCAN+rVV10 bound molecules more strongly by 0.42 eV on average (44%, in 38 cases), and atoms and radicals by 0.45 eV (12%, in 17). rev-vdW-DF2 did so by 21% and 13%. In 70 random cases, two searches that were at least as thorough as this one differed by over 0.05 eV in five (by up to 1.2 eV, or about 50%), and in a sixth only one of them found a minimum with the molecule whole. So a lower structure is missed in a few per cent or more. In 25 cases, 1.3 to 2 times the area moved the energy by 0.02 eV on average (1%), and 0.19 at most. On ten metallic faces two more held layers moved CO's and O's energies by 0.06 eV on average (2%), and by 0.13 at most.", "adsorption_energy_eV": {"r²SCAN+rVV10": -0.95, "rev-vdW-DF2": -0.74, "vdW-DF2": -0.59}, "agreement": "The 3 functionals agree on the sign. They span 0.36 eV, or 38% of r²SCAN+rVV10's value.", "log10_of_the_desorption_rate_per_s": {"about": "Only an estimate, which takes the binding energy for the barrier. Its prefactor of 1e16 per second is assumed, and could be off by two or three powers of ten. Each 0.1 eV of error in the energy is about another, and r²SCAN+rVV10 mostly binds too strongly, so the true rate is probably higher, and may lie outside the range. A reaction may come first.", "150 °C": {"r²SCAN+rVV10": 5, "range_over_the_functionals": [5, 9]}, "300 °C": {"r²SCAN+rVV10": 8, "range_over_the_functionals": [8, 11]}}, "in_r²SCAN+rVV10": {"geometry": {"about": "A bond here is a distance within 0.4 Å of the sum of two covalent radii, or 0.3 Å with H.", "binding": "Its O is bonded to 1 Pd of the surface.", "bonds_to_the_surface": {"adsorbate O (which had bonds to 1 C and 1 H) to surface Pd": {"ang": [2.29], "bond_index_ICOBI": [0.15]}}, "height_of_its_lowest_O_over_the_outermost_Pd_ang": 2.33, "its_most_changed_bonds_free_and_adsorbed_ang": {"C–O": [[1.432, 1.454]], "C–H": [[1.092, 1.105], [1.092, 1.104], [1.1, 1.098], [1.09, 1.091]]}, "angles_free_and_adsorbed_deg": {"at its bonded O": [[108.0], [109.0]]}, "largest_move_in_the_slab_but_for_H_ang": {"Pd": 0.06}, "shortest_distance_to_its_periodic_images_ang": 6.81}, "parts_of_the_energy_eV": {"straining_the_slab": 0.01, "straining_the_adsorbate": 0.03, "joining_the_two_in_those_shapes": -0.99}, "rVV10's_term_within_the_whole_eV": -0.4, "bader_charges_e": {"net_on_the_adsorbate's_atoms": 0.06, "at_its_closest_bonds_before_and_after": {"adsorbate O (which had bonds to 1 C and 1 H)": [-1.11, -1.09], "surface Pd": [-0.03, 0.11]}}, "dipole_of_the_free_adsorbate_debye": 1.6, "work_function_clean_and_covered_eV": [5.33, 4.35], "d_band_centre_of_the_clean_site_from_the_fermi_level_eV": {"Pd": -1.82}, "other_relaxed_structures": [{"binding": "Its O is bonded to 1 Pd of the surface.", "closest_bonds": ["adsorbate O (which had bonds to 1 C and 1 H) to surface Pd, 2.29 Å"], "energy_from_the_same_zero_eV": -0.91}], "structure": {"about": "In Å, from the slab's nearest atom, with z along the outward normal.", "cell_ang": [[11.004, 0.0, 0.0], [-5.502, 9.529, 0.0], [0.0, 0.0, 28.0]], "adsorbate": ["C 2.71 0.98 3.21", "C 1.33 1.57 3.34", "C 0.22 0.54 3.18", "O 1.22 2.62 2.34", "H 2.81 0.45 2.25", "H 3.47 1.76 3.25", "H 2.90 0.26 4.00", "H 1.23 2.07 4.31", "H -0.77 1.01 3.20", "H 0.34 0.01 2.22", "H 0.27 -0.20 3.98", "H 0.33 3.00 2.38"], "nearest_atoms_of_the_slab": ["Pd 0.00 0.00 0.00", "Pd 2.77 0.00 0.00", "Pd 1.39 2.40 0.06", "Pd -1.38 2.40 0.00", "Pd 0.00 4.79 -0.01", "Pd 4.16 2.40 0.00", "Pd 1.39 -2.38 0.01", "Pd 5.52 0.01 0.01", "Pd 2.77 4.79 0.00", "Pd -1.37 -2.37 0.01", "Pd -2.75 0.01 0.01", "Pd 4.14 -2.37 0.01"]}}, "as_the_other_functionals_relaxed_it": {"rev-vdW-DF2": {"lattice_longer_by_percent": 0.6, "bond_from_its_O_to_Pd_ang": 2.34}, "vdW-DF2": {"lattice_longer_by_percent": 5.1, "binding": "Its O is near enough to the surface's Pd for a long or partial bond.", "distance_from_its_O_to_Pd_ang": 2.47}}, "orbital_levels_from_the_vacuum_eV": {"about": "An empty level within 1.2 eV of the vacuum is left out.", "r²SCAN+rVV10": {"free_adsorbate": {"highest_filled": -6.49}}}, "runs_below": "They are those on the slab with its adsorbate, and any that ran out of memory. The references' had like inputs, and are left out with their warnings. The first steps were stopped after six on purpose, which the DFT code can call a failure.", "run_times": ["relaxations with a learned potential, and not DFT (76 atoms): 25 s on one shared H100.", "search for poses with the learned potential PET-MAD-S 1.6.0 and D3 (76 atoms): 873 s on 16 vCPUs (AMD EPYC).", "r²SCAN+rVV10 first steps from several poses in the DFT code, 3 runs (76 atoms): 715 to 2,010 s each on 8 vCPUs (AMD EPYC, Intel Xeon).", "r²SCAN+rVV10 relaxation, 5 runs (76 atoms): 98 to 931 s each on 8 vCPUs (AMD EPYC, Intel Xeon).", "r²SCAN+rVV10 single point, 2 runs (76 atoms): 531 to 888 s each on 8 vCPUs (AMD EPYC, Intel Xeon).", "rev-vdW-DF2 relaxation (76 atoms): 577 s on 8 vCPUs (Intel Xeon).", "rev-vdW-DF2 single point (76 atoms): 96 s on 8 vCPUs (AMD EPYC).", "vdW-DF2 relaxation (76 atoms): 1,180 s on 8 vCPUs (Intel Xeon).", "vdW-DF2 single point (76 atoms): 87 s on 16 vCPUs (Intel Xeon)."]}